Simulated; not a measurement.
{"material": "amorphous Ge₆₀Ta₄₀ oxide", "family": "optical oxide films and glasses", "design": {"base": "Ge", "second": "Ta", "second_percent": 40, "third": null, "third_percent": 0, "fourth": null, "fourth_percent": 0}, "nominal_atomic_percent": {"Ge": 18.75, "O": 68.75, "Ta": 12.5}, "method": "One cell of this glass, which learned potentials quenched from the melt and DFT then relaxed. One cell's values scatter about the glass's. Springs kept the hot anions from pairing. So fast a quench leaves more disorder than a real glass has, and the composition may really crystallise or unmix. VASP then calculated the cells in r²SCAN+rVV10 at one k-point, without spin. A cell counts as relaxed if no force is over 0.15 eV/Å. A learned potential proposes how the ions follow a strain or a field, and directions in which it slides are pinned. That can leave one cell's modulus a fifth too high. The moduli are Voigt's averages, an upper bound. Neighbours are counted within 1.32 times the cation's usual distance to its three nearest anions, and their means are over the cations. The mean bond length averages each kind of bond's median. The formation energy is from the elements' crystals and molecules, whose runs had their own cutoff and k-meshes, with no correction. The electrons' responses are plain r²SCAN's. The spectrum is of independent electrons on a finer mesh, with the empty bands raised by HSE06's shift. Tauc's line is fitted where α is 30,000 to 200,000 per cm, and no gap is given where it ends well below the cells' lowest transitions. The index is at 633 nm, from ε∞ in a finite field, with that spectrum's dispersion.", "check_against_measurements": {"summary": "Against measurements on dense films and bulk glasses of oxides and oxynitrides, this method's mean error, and its root-mean-square error in a change, were: density 1% low and 5% (45 cases); Young's modulus 18% low and 21% (29 cases); index 1% high and 3% (34 cases); dielectric constant κ 3% low and 37% (76 cases); Tauc gap 13% low and 23% (31 cases, and 1 with no value). Over amorphous materials of all sorts, they were 1% high and 2% for 50 bond lengths, and 1% high and 13% for 53 coordination numbers. No formation energy or thermal conductivity was compared.", "properties": {"density": {"bar": "met", "least_change_taken_as_resolved": "12%"}, "Young's modulus": {"bar": "missed, with an error in a change of 21% (23% among films), against a bar of 11% and 64% for predicting no change", "least_change_taken_as_resolved": "26%"}, "refractive index": {"bar": "missed, with an error in a change of 4.1% among films, against a bar of 3.5% and 19% for predicting no change", "least_change_taken_as_resolved": "7%"}, "dielectric constant κ": {"bar": "missed, with an error in a change of 37% (45% among films), against a bar of 15% and 90% for predicting no change", "least_change_taken_as_resolved": "57%"}, "Tauc gap": {"bar": "missed, with an error in a change of 23%, against a bar of 9% and 39% for predicting no change", "least_change_taken_as_resolved": "26%"}, "mean bond length": {"bar": "missed, with an error in a change of 2.7% among films, against a bar of 2% and 22% for predicting no change", "least_change_taken_as_resolved": "4%"}, "mean coordination number": {"bar": "missed, with an error in a change of 13% (15% among films), against a bar of 10% and 69% for predicting no change", "least_change_taken_as_resolved": "17%"}}}, "atoms_in_the_cell": {"Ge": 19, "O": 68, "Ta": 12}, "density_g_per_cm3": 5.714, "youngs_modulus_gpa": 87.07, "mean_coordination": 4.935, "mean_bond_length_angstrom": 1.857, "formation_energy_ev_per_atom": -2.245, "static_dielectric_constant": 11.557, "refractive_index": 1.9, "tauc_gap_ev": 4.921, "bulk_modulus_gpa": 62.69, "shear_modulus_gpa": 34.32, "electronic_dielectric_constant": 3.499, "hse06_gap_between_levels_at_gamma_ev": 4.82, "failures": [], "structure_from_the_learned_potential": {"cubic_cell_side_angstrom": 11.058, "positions_angstrom": {"Ge": [[10.082, 4.744, 10.622], [10.177, 7.719, 6.181], [1.072, 2.384, 2.427], [7.159, 10.925, 4.316], [9.579, 4.111, 2.595], [2.469, 7.482, 4.663], [8.473, 1.999, 8.966], [6.882, 10.453, 8.096], [7.52, 5.692, 4.355], [5.879, 3.0, 4.507], [4.681, 9.273, 3.037], [5.419, 3.068, 7.715], [0.203, 10.586, 1.339], [9.793, 10.714, 5.004], [7.919, 5.548, 9.493], [2.339, 7.141, 9.459], [1.401, 5.704, 0.993], [7.403, 7.444, 7.122], [3.296, 2.506, 0.048]], "O": [[6.107, 10.848, 9.618], [9.011, 7.994, 7.425], [4.163, 1.882, 8.124], [9.548, 8.114, 4.579], [5.188, 5.784, 0.885], [0.719, 4.445, 10.961], [4.544, 10.639, 2.022], [8.49, 7.595, 1.926], [9.081, 4.008, 9.303], [10.325, 5.835, 6.226], [4.968, 2.65, 5.99], [3.993, 6.686, 4.228], [4.829, 4.614, 8.156], [6.565, 6.004, 2.921], [2.668, 8.747, 5.934], [9.074, 4.456, 0.96], [1.023, 3.402, 6.864], [7.132, 4.118, 5.022], [8.687, 2.631, 2.748], [8.547, 1.874, 10.728], [6.483, 8.752, 7.808], [10.225, 1.293, 5.668], [0.886, 7.314, 3.966], [1.865, 8.749, 8.911], [7.069, 2.591, 8.007], [7.269, 5.901, 7.911], [10.962, 6.16, 1.746], [3.616, 4.132, 10.526], [5.81, 0.039, 6.798], [9.163, 5.498, 3.66], [2.231, 5.917, 5.741], [1.758, 1.825, 3.921], [11.039, 8.933, 1.998], [2.237, 1.557, 10.089], [0.252, 10.483, 4.068], [6.106, 9.548, 4.048], [1.553, 5.805, 8.622], [4.803, 1.692, 0.204], [10.128, 2.065, 8.302], [6.396, 1.421, 4.047], [10.673, 9.69, 6.326], [0.849, 10.22, 10.819], [3.005, 9.071, 3.584], [8.14, 10.465, 5.729], [0.225, 3.852, 2.892], [9.475, 6.3, 10.045], [1.809, 11.005, 2.092], [3.745, 10.221, 10.653], [8.737, 11.056, 3.438], [2.469, 2.851, 1.522], [8.364, 0.269, 8.346], [6.931, 0.621, 1.424], [2.727, 5.484, 2.092], [6.459, 9.169, 0.7], [10.898, 1.416, 1.605], [3.241, 10.453, 7.871], [7.134, 6.996, 5.437], [6.89, 6.831, 10.428], [3.862, 0.288, 4.791], [4.986, 7.762, 2.176], [4.868, 3.924, 3.399], [6.641, 4.406, 10.069], [1.853, 7.102, 0.061], [1.755, 0.361, 6.08], [4.067, 6.906, 9.423], [0.681, 7.646, 7.003], [9.523, 10.626, 0.912], [0.827, 0.088, 8.27]], "Ta": [[1.414, 9.513, 7.114], [2.08, 10.995, 3.977], [4.062, 0.602, 6.659], [8.681, 1.162, 1.415], [6.757, 7.427, 1.171], [0.957, 5.356, 6.88], [5.476, 10.932, 0.345], [4.98, 5.301, 10.01], [10.276, 7.549, 2.852], [0.335, 1.612, 7.052], [4.516, 5.691, 2.719], [2.246, 10.752, 9.758]]}}, "structure_relaxed_by_dft": {"cubic_cell_side_angstrom": 11.047, "positions_angstrom": {"Ge": [[10.084, 4.724, 10.605], [10.156, 7.716, 6.181], [1.078, 2.394, 2.433], [7.146, 10.905, 4.333], [9.577, 4.118, 2.595], [2.475, 7.459, 4.664], [8.476, 2.02, 8.958], [6.886, 10.454, 8.079], [7.52, 5.686, 4.36], [5.882, 2.993, 4.497], [4.674, 9.264, 3.043], [5.412, 3.062, 7.703], [0.192, 10.582, 1.32], [9.787, 10.69, 5.004], [7.919, 5.538, 9.481], [2.35, 7.129, 9.46], [1.404, 5.69, 1.007], [7.38, 7.444, 7.121], [3.296, 2.521, 0.046]], "O": [[6.1, 10.856, 9.597], [8.99, 7.991, 7.435], [4.152, 1.877, 8.12], [9.529, 8.13, 4.571], [5.182, 5.8, 0.873], [0.734, 4.419, 10.964], [4.531, 10.637, 2.032], [8.473, 7.597, 1.932], [9.072, 3.987, 9.283], [10.291, 5.833, 6.216], [4.954, 2.644, 5.976], [4.017, 6.674, 4.246], [4.816, 4.614, 8.139], [6.569, 5.988, 2.915], [2.686, 8.717, 5.948], [9.066, 4.438, 0.953], [1.021, 3.408, 6.853], [7.135, 4.108, 5.033], [8.687, 2.635, 2.776], [8.536, 1.885, 10.725], [6.458, 8.755, 7.799], [10.22, 1.284, 5.662], [0.881, 7.325, 3.966], [1.867, 8.736, 8.911], [7.067, 2.593, 7.984], [7.244, 5.891, 7.901], [10.942, 6.154, 1.74], [3.599, 4.154, 10.516], [5.795, 0.038, 6.779], [9.164, 5.508, 3.661], [2.218, 5.909, 5.726], [1.756, 1.82, 3.928], [11.021, 8.926, 1.969], [2.231, 1.566, 10.083], [0.255, 10.457, 4.056], [6.103, 9.522, 4.053], [1.564, 5.793, 8.624], [4.803, 1.706, 0.201], [10.138, 2.052, 8.302], [6.39, 1.41, 4.038], [10.664, 9.66, 6.322], [0.83, 10.216, 10.786], [2.992, 9.043, 3.581], [8.128, 10.447, 5.75], [0.239, 3.866, 2.896], [9.49, 6.285, 10.019], [1.809, 10.981, 2.071], [3.739, 10.216, 10.655], [8.723, 11.039, 3.448], [2.488, 2.847, 1.537], [8.366, 0.282, 8.345], [6.914, 0.624, 1.43], [2.724, 5.469, 2.115], [6.431, 9.164, 0.69], [10.889, 1.424, 1.604], [3.233, 10.447, 7.872], [7.124, 6.996, 5.431], [6.899, 6.826, 10.41], [3.862, 0.282, 4.767], [4.978, 7.749, 2.182], [4.878, 3.912, 3.381], [6.635, 4.398, 10.067], [1.878, 7.09, 0.08], [1.759, 0.337, 6.064], [4.085, 6.927, 9.398], [0.679, 7.62, 7.008], [9.495, 10.627, 0.906], [0.834, 0.08, 8.25]], "Ta": [[1.42, 9.484, 7.111], [2.083, 10.975, 3.953], [4.042, 0.605, 6.643], [8.663, 1.176, 1.424], [6.745, 7.419, 1.166], [0.942, 5.362, 6.879], [5.466, 10.924, 0.341], [4.984, 5.309, 9.985], [10.262, 7.55, 2.849], [0.348, 1.611, 7.041], [4.52, 5.687, 2.719], [2.245, 10.751, 9.744]]}}, "run_times": ["melt and quench on the learned potential PET-MAD-S 1.6 (with VASP's single points, to correct its pressure), 6 runs (96 to 99 atoms): 6,059 to 8,557 s each on 4 vCPUs (AMD EPYC, Intel Xeon).", "r²SCAN+rVV10 relaxation in VASP, 6 runs (96 to 99 atoms): 685 to 2,013 s each on 16 vCPUs (AMD EPYC, Intel Xeon).", "r²SCAN response to a field in VASP, 4 runs (96 to 99 atoms): 2,676 to 3,212 s each on 16 vCPUs (AMD EPYC).", "r²SCAN+rVV10 force constants in VASP, 4 runs (96 to 99 atoms): 918 to 1,197 s each on 16 vCPUs (AMD EPYC, Intel Xeon).", "r²SCAN+rVV10 elastic constants in VASP, 6 runs (96 to 99 atoms): 1,663 to 2,878 s each on 16 vCPUs (AMD EPYC, Intel Xeon).", "HSE06 levels in VASP, 4 runs (96 to 99 atoms): 217 to 373 s each on 16 vCPUs (AMD EPYC).", "r²SCAN optical spectrum in VASP, 4 runs (96 to 99 atoms): 687 to 1,211 s each on 16 vCPUs (AMD EPYC).", "r²SCAN response to a field in VASP (again, by damped steps, as the Born charges had missed their sum rule) (96 atoms): 3,639 s on 16 vCPUs (AMD EPYC)."]}